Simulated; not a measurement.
{"formula": "Cs3AcSc2Te6", "space_group": "C2/m", "property": "Bader charges", "method": {"name": "r²SCAN+rVV10, with Bader's analysis of the density", "program": "our DFT code", "known_error": "In our tests on over 100 crystals, our DFT code's and VASP's mean charges of an element differed by 0.01 e in the median, and by about 0.3 e at most, in perchlorates, where our DFT code's match a calculation with all the electrons."}, "notes": ["A Bader charge is not an oxidation state: in a salt it's usually smaller, and in an alloy it also counts how the atoms share the space.", "Our own script averages the atoms' charges, and gives any maximum of the density on a bond between two like atoms of a non-metal or metalloid to those atoms.", "The values leave out spin–orbit coupling.", "The remaining notes are on the crystal's structure and ground state.", "The gap in r²SCAN+rVV10 is typically 20 to 30% too narrow, by our tests.", "With spin–orbit coupling a gap in r²SCAN+rVV10 is usually too narrow, so it needn't be nearer the real one than the gap without."], "structure": {"cell": {"a": 7.808, "b": 13.512, "c": 9.217, "beta": 106.5}, "sites": [["Cs", "2a", 0, 0, 0], ["Cs", "4g", 0, 0.3433, 0], ["Sc", "4h", 0, 0.1676, 0.5], ["Ac", "2d", 0, 0.5, 0.5], ["Te", "4i", 0.1982, 0, 0.6855], ["Te", "8j", 0.2454, 0.3181, 0.6899]], "relaxed_in": "r²SCAN+rVV10", "starting_structure": "a calculated one from the Alexandria database"}, "values": {"mean_charges_e": {"Cs": 0.75, "Sc": 1.73, "Ac": 1.9, "Te": -1.27}, "mean_basin_volumes_Å3": {"Cs": 40.1, "Sc": 12.5, "Ac": 27.2, "Te": 49.0}}, "ground_state": {"method": "r²SCAN+rVV10", "program": "our DFT code", "energy_above_hull_meV_per_atom": 30, "magnetic_order": "none"}, "run_times": {"this_property": ["Our DFT code, r²SCAN+rVV10 single point with Bader charges (12 atoms, 100 k-points): 33 s on 16 vCPUs (Intel Xeon)."]}}